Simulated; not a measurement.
{"formula": "GdCu2O4", "space_group": "C2/c", "property": "relaxed structure and formation energy", "method": {"name": "r²SCAN", "program": "dft", "known_error": "On oxides and halides in our tests, it missed measured formation enthalpies by 0.07 eV per atom and volumes by 1% on average. Its competing phases and elements may have used any of our builds. Put on one zero, their energies agreed within 0.13 meV per atom in nine of ten, but about one magnetic run in fifty ended in another state."}, "notes": ["A learned potential took the relaxation's first steps, and DFT finished it. No distortion of lower symmetry was looked for, except any that an order of spins or orbitals brings, so the crystal may be unstable against one.", "The hull is built from a list of measured and predicted phases of these elements, in the same method. Most of those were relaxed by a learned potential and then loosely by DFT, which in a few left the potential's cell as it was.", "In our tests the cohesive energies of 22 transition metals missed by 0.4 eV per atom on average, and a compound carries its elements' errors in proportion.", "A label such as Cu1 counts that element's sites, in the structure's order.", "The formation energy is relative to ferromagnetic hcp Gd, fcc Cu and O₂ molecules.", "The relaxed crystal is itself among the listed phases, one from the Materials Project.", "r²SCAN can choose the wrong magnetic order, or give one to a crystal that really has none."], "caution": "Some of these results are doubtful; see the notes after them.", "structure": {"cell": {"a": 7.926, "b": 9.613, "c": 5.656, "beta": 133.74}, "sites": [["Gd", "4e", 0, 0.3754, 0.25], ["Cu", "4a", 0, 0, 0], ["Cu", "4c", 0.25, 0.25, 0], ["O", "8f", 0.1526, 0.178, 0.1901], ["O", "8f", 0.2145, 0.4244, 0.1019]], "relaxed_in": "r²SCAN", "before_relaxation": {"source": "a calculated one from the Materials Project", "space_group": "C2/c", "cell": {"a": 7.944, "b": 9.619, "c": 5.653, "beta": 133.83}, "sites": [["Gd", "4e", 0, 0.3754, 0.25], ["Cu", "4a", 0, 0, 0], ["Cu", "4c", 0.25, 0.25, 0], ["O", "8f", 0.1513, 0.1779, 0.1891], ["O", "8f", 0.2139, 0.4246, 0.1019]]}}, "values": {"formation_energy_eV_per_atom": -1.864, "energy_above_hull_meV_per_atom": 0, "cohesive_energy_eV_per_atom": 5.17, "band_gap_eV": 0.42, "gap_is_direct": false, "least_direct_gap_eV": 0.47, "density_g_per_cm3": 7.43, "volume_Å3_per_atom": 11.12, "magnetic_order": "antiferromagnetic", "kind_of_order_is_decided_in_this_method": true, "net_moment_μB_per_formula_unit": 0.0, "dimensions_of_bonding": 3, "is_polar": false, "nearest_neighbours_Å": {"Cu–O": 1.84, "Gd–O": 2.4}, "neighbours": {"Gd": "8 O (2 at 2.40, 4 at 2.41 and 2 at 2.42 Å) [distorted GdO₈ triangular dodecahedron]", "Cu1": "4 O (2 at 1.92 and 2 at 1.94 Å) and 2 Cu at 2.83 Å [CuO₄ square, angles 85 to 95°]", "Cu2": "4 O (2 at 1.84 and 2 at 1.86 Å) and 2 Cu at 2.86 Å [CuO₄ square, angles 87 to 93°]", "O1": "2 Cu at 1.84 and 1.94 Å (111° apart) and 2 Gd at 2.40 and 2.41 Å", "O2": "2 Cu at 1.86 and 1.92 Å (113° apart) and 2 Gd at 2.41 and 2.42 Å"}, "shortest_distances_of_other_pairs_Å": {"Gd–Cu": 3.35, "Gd–Gd": 3.71}, "lowest_mixture_of_other_formulas": [{"formula": "GdCuO3", "space_group": "Pnma", "share_of_atoms": 0.714, "formation_energy_eV_per_atom": -2.214, "structure_is_by_analogy": true}, {"formula": "CuO", "space_group": "C2/c", "share_of_atoms": 0.286, "formation_energy_eV_per_atom": -0.771, "structure_is_from": "the Materials Project"}], "energy_above_that_mixture_meV_per_atom": -63}, "notes_on_the_results": {"notes": ["Through its 8 O, Gd shares edges with 4 Gd and 4 Cu, and corners with 8 Cu. Through its 4 O, each Cu shares edges with 2 Gd, and corners with 4 Gd and 4 Cu (Cu–O–Cu 111 to 113°).", "Another structure of this formula, one built by analogy with a form of DyCu₂O₄, in space group I4_1/a, is level with the crystal, and has nearly the same volume.", "The band gap is indirect, from a point near k = (0.37, 0.72, −0.13) to the zone-boundary point k = (0, 1, 0). The least direct gap lies at the zone-boundary point k = (0, 1, 0). Here k is in the reciprocal axes of the conventional cell.", "Without a U, the gap in r²SCAN of a compound with moments on an open d shell can be several times too narrow."]}, "run_times": {"relaxation_and_ground_state": ["r²SCAN single point (14 atoms, 60 k-points, spin-polarised): 20 s on 4 vCPUs (AMD EPYC).", "r²SCAN single point, 16 runs (spin-polarised): from 10 s (14 atoms, 180 k-points, light settings) to 55 s (28 atoms, 108 k-points, light settings) on 16 vCPUs, summing to 6.6 min.", "r²SCAN relaxation, 4 runs (14 atoms, spin-polarised): from 15 s (245 k-points, 2 steps) to 62 s (245 k-points, 5 steps) on 16 vCPUs (AMD EPYC), summing to 2.4 min.", "r²SCAN single point with band energies, 2 runs (14 atoms, 245 k-points, spin-polarised): 38 s (bands at 37 k-points) and 82 s (bands at 397 k-points) on 16 vCPUs (AMD EPYC).", "Together these used 3.0 vCPU-hours."]}}